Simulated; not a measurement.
{"formula": "MnAu4Bi", "space_group": "P4/mmm", "property": "relaxed structure and formation energy", "method": {"name": "r²SCAN", "program": "our DFT code", "known_error": "On magnetic metals in our tests, it missed measured formation enthalpies by 0.08 eV per atom and volumes by 2% on average. Its competing phases and elements may have used any of our builds. Put on one zero, their energies agreed within 0.13 meV per atom in nine of ten, but about one magnetic run in fifty ended in another state."}, "notes": ["A learned potential took the relaxation's first steps, and DFT finished it. No distortion of lower symmetry was looked for, except any that an order of spins or orbitals brings, so the crystal may be unstable against one.", "The hull is built from a list of measured and predicted phases of these elements, in the same method. Most of those were relaxed by a learned potential and then loosely by DFT, which in a few left the potential's cell as it was.", "In our tests the cohesive energies of 22 transition metals missed by 0.4 eV per atom on average, and a compound carries its elements' errors in proportion.", "The states at the Fermi level are averaged over about 0.1 eV.", "A label such as Au1 counts that element's sites, in the structure's order.", "The formation energy is relative to antiferromagnetic δ-Mn (lower in r²SCAN than its usual form), fcc Au and rhombohedral Bi.", "Our list of phases has no other structure of this formula, so none was compared.", "r²SCAN can give a metal moments that are too large, or that the real one lacks, and can choose the wrong order."], "caution": "Some of these results are doubtful; see the notes after them.", "values": {"formation_energy_eV_per_atom": -0.083, "energy_above_hull_meV_per_atom": 83, "cohesive_energy_eV_per_atom": 3.28, "band_gap_eV": 0.0, "states_at_fermi_level_per_eV_per_atom": 0.31, "unenhanced_sommerfeld_coefficient_mJ_per_K2_per_mol_of_atoms": 0.72, "density_g_per_cm3": 15.11, "volume_Å3_per_atom": 19.27, "magnetic_order": "ferromagnetic", "kind_of_order_is_decided_in_this_method": false, "net_moment_μB_per_formula_unit": 4.38, "formation_energy_with_spin_orbit_eV_per_atom": -0.064, "band_gap_with_spin_orbit_eV": 0.0, "states_at_fermi_level_with_spin_orbit_per_eV_per_atom": null, "dimensions_of_bonding": 3, "is_polar": false, "nearest_neighbours_Å": {"Au–Au": 2.78, "Mn–Au": 2.83, "Au–Bi": 3.12}, "neighbours": {"Mn": "10 Au (8 at 2.83 and 2 at 2.85 Å)", "Au1": "1 Mn at 2.85 Å, 8 Au (4 at 2.87 and 4 at 3.49 Å) and 4 Bi at 3.12 Å", "Au2": "5 Au (1 at 2.78 and 4 at 2.87 Å), 4 Mn at 2.83 Å and 1 Bi at 3.37 Å", "Bi": "10 Au (8 at 3.12 and 2 at 3.37 Å) and 4 Bi at 3.49 Å"}, "shortest_distances_of_other_pairs_Å": {"Mn–Mn": 3.49}, "lowest_mixture_of_other_formulas": [{"formula": "MnAu4", "space_group": "I4/m", "share_of_atoms": 0.833, "formation_energy_eV_per_atom": -0.199, "structure_is_from": "the Materials Project"}, {"formula": "Bi", "share_of_atoms": 0.167}], "energy_above_that_mixture_meV_per_atom": 83}, "structure": {"cell": {"a": 3.487, "c": 9.508}, "sites": [["Mn", "1a", 0, 0, 0], ["Au", "2g", 0, 0, 0.2997], ["Au", "2h", 0.5, 0.5, 0.146], ["Bi", "1d", 0.5, 0.5, 0.5]], "relaxed_in": "r²SCAN", "before_relaxation": {"source": "a calculated one from the Alexandria database", "space_group": "P4/mmm", "cell": {"a": 3.509, "c": 9.571}, "sites": [["Mn", "1a", 0, 0, 0], ["Au", "2g", 0, 0, 0.3009], ["Au", "2h", 0.5, 0.5, 0.146], ["Bi", "1d", 0.5, 0.5, 0.5]]}}, "notes_on_the_results": {"notes": ["The values with spin–orbit coupling rest on a further run, with no atom moved and the spins started along c. All the others leave it out. In our tests on six compounds, our DFT code and VASP differed by 0.01 eV per atom on average in the coupling's effect on the formation energy. Its states at the Fermi level have no value with spin–orbit coupling, since the further runs, on their own k-points, don't agree well enough with the ground state.", "The magnetic order is undecided, since the lowest states are too close to rank with confidence."]}, "run_times": {"relaxation_and_ground_state": ["The learned potential PET-OMat, first guess at the structure, which DFT may not use (6 atoms): 10 s on 4 vCPUs (AMD EPYC).", "Our DFT code, r²SCAN single point, 12 runs (spin-polarised): from 6 s (6 atoms, 100 k-points) to 25 s (12 atoms, 144 k-points, light settings) on 4 vCPUs (AMD EPYC), summing to 3.1 min.", "Our DFT code, r²SCAN single point, 3 runs (spin-polarised): from 16 s (12 atoms, 392 k-points) to 29 s (24 atoms, 96 k-points, light settings) on 16 vCPUs (AMD EPYC), summing to 64 s.", "Our DFT code, r²SCAN relaxation, 3 runs (spin-polarised): from 9 s (6 atoms, 324 k-points, 3 steps) to 25 s (12 atoms, 392 k-points, 6 steps) on 16 vCPUs (AMD EPYC), summing to 54 s.", "Our DFT code, r²SCAN relaxation, 2 runs (12 atoms, spin-polarised): 6.5 min (162 k-points, 11 steps) and 9.1 min (392 k-points, 7 steps) on 16 vCPUs (AMD EPYC).", "Our DFT code, r²SCAN single point, 2 runs (12 atoms, 392 k-points, spin-polarised): 88 s to 2.6 min each on 16 vCPUs (AMD EPYC).", "Our DFT code, r²SCAN single point with band energies (6 atoms, 784 k-points, bands at 186 k-points, spin-polarised): 12 s on 16 vCPUs (AMD EPYC).", "Our DFT code, r²SCAN single point with density of states (6 atoms, 144 k-points, 1,152-point k-mesh for the density of states, spin-polarised): 20 s on 4 vCPUs (AMD EPYC).", "Our DFT code, r²SCAN+SOC single point with density of states (6 atoms, 144 k-points, 1,152-point k-mesh for the density of states): 13 s on 16 vCPUs (AMD EPYC).", "Together these used 6.1 vCPU-hours."]}}